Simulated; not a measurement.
{"property": "binding of a point defect to a dislocation", "host": "Ge", "host_structure": "diamond-cubic", "dislocation": "Lomer edge dislocation", "burgers_vector": "1/2⟨110⟩, 4.02 Å long", "line": "⟨110⟩", "glide_plane": "{001}", "form": "5/7 ring (rings as seen along the line)", "defect": "Cr in place of Ge", "series": ["Substitutes for Ge, and its vacancy, at the Lomer edge dislocation in Ge, by defect", "Cr in place of Ge at the dislocations of Ge, by dislocation", "Substitutional Cr at the Lomer edge dislocation in diamond-cubic elements, by host"], "definition": "The defect's energy in the perfect crystal less that at its best place found at the core, each over the same cell without it, so that a positive value means attraction. The defect is defined by the atoms added and removed, and may take any shape. The main value has the Fermi level 12% of the way up each method's own gap, which is about as near to the middle as the clean cores stay neutral in HSE06, and on each side the charge that HSE06 makes stable there, among those found. The cores' own bands keep their filling.", "cell": "A periodic cell of 560 atoms, 16.1 Å long along the line, has two straight dislocations of opposite sign. Each lies 20 Å from the nearest other, and the cell was strained to cancel its mean stress, except along the line. One dislocation takes the defect.", "method": "Plane-wave PAW DFT in our DFT code, at 0 K, with no vibrations or spin–orbit coupling. Every run has a cutoff of 330 eV (the middle of its fade, and below the program's default for many elements), with our DFT code's larger frozen core for Ge, and Gaussian smearing of 0.01 eV. r²SCAN relaxed the structures, at its own lattice. The values in HSE06 and a dielectric-dependent r²SCAN hybrid (5.6% exact exchange, which is 1/ε∞ in r²SCAN) are single points on those. Each supercell's energy follows our DFT code's search for lower electronic states, magnetic ones included. The reference is a perfect supercell of 576 atoms with the same length along the line. Forces are under 0.02 eV/Å, at the k-point (¼, ¼, ¼). Charged cells have Kumagai and Oba's correction, with r²SCAN's static permittivity (a mean of 17.7), and the two cells are aligned by the potential at the atoms farthest from the cores. A charge counts only where our own test finds its carriers bound to the defect, and not spread through the cell or along a core. A carrier that only a hybrid's own relaxation would trap is missed.", "search": "At the core the learned potential PET-OMat made 60 relaxations, from unlike sites and from random leaps. At each charge of the main search another learned potential relaxed 40 starts. DFT relaxed 19 structures: the lowest of those and some sites picked for their strain or bonding, and at other charges its own lowest and some with a bond opened. The perfect crystal was searched likewise, with 8 in DFT.", "known_errors": "This kind of calculation missed its small check against measurements. In Si, r²SCAN binds neutral O 44% and neutral B 90% more strongly than measured, and neutral Au 53% more weakly, though measurements average over sites. A weaker check of sites, mostly against images of nitride alloys, passed with 9 of 10: in eight cases in GaN, AlN and diamond (four from one experiment) r²SCAN puts the solute on the observed side of the core, as its size alone would, and in GaN it picks the dislocation that gathers more Al, but not the one that gathers more Mg. Binding energies in other hosts, and the charge levels, are unchecked. In 15 repeats, a cell with 1.8 times the atoms changed r²SCAN's binding by 0.025 eV (3%) on average, and by up to 0.08 eV (20%) for a charged dopant in GaAs. In 5, a longer line changed it by 0.016 eV (1%) on average. In 29 random cases, two searches from different seeds, one twice as wide and neither with exchanges of atoms, gave main values within 0.05 eV in 25. For a vacancy and an interstitial in SiC they differed by 0.6 and 0.7 eV (19 and 66%). In 6 cases the energy at some charge differed by over 0.1 eV, so the other charges and the levels are less sure. On 67 bindings in 14 semiconductors, r²SCAN in VASP differed by 0.024 eV (2%) on average, and at most by 0.18 eV (43%), for Cu in InP. That leaves out five in which VASP ended in another spin state, and those in which it gave no value. In 58 tests of r²SCAN, PBEsol and RPBE on small cells, these settings gave forces within 0.5% of those at 600 eV with the default cores.", "doubts": ["Some of these results are doubtful; see the notes after them."], "charge": {"at_the_core": -2, "in_the_perfect_crystal": 0}, "binding_energy_eV": {"r²SCAN": 0.73, "HSE06": 0.86, "dielectric-dependent r²SCAN hybrid": 0.71}, "agreement": "All find attraction. They span 0.15 eV, or 20% of their mean size.", "by_charge": {"+2": {"r²SCAN at the core": "leaves holes in a band", "r²SCAN in the perfect crystal": "leaves holes in a band"}, "+1": {"r²SCAN at the core": "leaves holes in a band", "r²SCAN in the perfect crystal": "not calculated"}, "0": {"r²SCAN at the core": "5 Ge at 2.39–2.98 Å, 2.0 μB, and metastable, as freeing carriers to a band gains 0.63 eV", "r²SCAN in the perfect crystal": "4 Ge at 2.45 Å, 2.0 μB"}, "−1": {"r²SCAN at the core": "not calculated", "r²SCAN in the perfect crystal": "4 Ge at 2.43–2.46 Å, 3.0 μB"}, "−2": {"r²SCAN at the core": "4 Ge at 2.54–2.63 Å, 4.0 μB", "r²SCAN in the perfect crystal": "4 Ge at 2.43–2.44 Å, 4.0 μB, and metastable, as freeing carriers to a band gains 0.29 eV"}}, "charge_levels": {"about": "Transitions between the charges that count, in eV above the perfect crystal's valence edge, so with no shallow, hydrogen-like ones. HSE06 has only the charges that r²SCAN makes stable in or near its gap, at the core or in the crystal. The core's are given only within the window in which the clean core stays neutral, as judged by the clean array's bands and by opening a bond to trap two carriers.", "HSE06": {"crystal's_gap": 0.77, "in_the_perfect_crystal": {"0/−1": 0.36, "−1/−2": 0.74}, "window": [0.05, 0.14], "at_the_core": "none found", "binding_eV_with_the_Fermi_level_at_the_window's_ends": [0.77, 0.95]}}, "by_place": {"about": "r²SCAN's binding at each unlike place that it relaxed, with the charge 0 there and in the perfect crystal. It leaves out 4 where the defect didn't hold that charge or the other dislocation changed, which may be lower. ", "columns": ["x from the core's middle (Å)", "y", "the clean site's volume (% over the crystal's)", "nearest atoms", "binding (eV)"], "rows": [[10.1, -7.5, 0.1, "4 Ge at 2.43–2.47 Å", 0.03, "between the dislocations"], [2.3, 2.5, -6.7, "5 Ge at 2.39–2.98 Å", 0.02], [2.6, 2.0, -6.7, "7 Ge at 2.50–3.04 Å, with 4 μB, for 2 in the crystal", -0.17], [-0.7, 4.8, -10.7, "4 Ge at 2.37–2.48 Å", -0.28]]}, "structures_in_r²SCAN": {"about": "Of the main states. Atoms are given in Å from the guest, with z along the line, and at the core y normal to {001}. The crystal's nearest neighbours are 2.46 Å apart. A Löwdin charge depends on its basis, and suits only a comparison of the two places.", "clean_core": {"period_ang": 4.02, "in_8.03_ang_of_line": {"rings_of_3_4_5_or_7_atoms": {"5": 4, "7": 4}, "atoms_without_their_four_usual_neighbours": {}}, "shortest_and_longest_bonds_ang": {"Ge–Ge": [2.37, 2.69]}, "least_and_greatest_bond_angle_deg": [97, 129]}, "at_the_core": {"ang_from_the_core's_middle": 2.7, "side": "away from the extra half-plane (stretched)", "clean_site's_Voronoi_volume_percent_over_the_crystal's": 22.3, "clean_site's_neighbours": {"Ge": 4}, "electron's_potential_energy_at_the_clean_site_over_the_far_atoms'_eV": -0.31, "nearest_atoms": "4 Ge at 2.54–2.63 Å", "ang_off_its_site": 0.18, "host_atoms_that_moved_over_0.3_bonds": 0, "Lowdin_charge_e": 0.81, "moment_added_to_the_cell_muB": 4.0, "guest's_Hirshfeld_moment_muB": 3.84, "charge_correction_eV": 0.14, "atoms": ["Cr 0.00 0.00 0.00", "Ge 0.00 -1.74 1.85", "Ge -0.01 -1.74 -1.85", "Ge 2.39 1.09 0.00", "Ge -2.40 1.08 0.00", "Ge 0.00 -0.21 -3.92", "Ge 0.00 -0.21 3.93", "Ge 2.84 2.50 -1.97", "Ge -2.85 2.50 1.97", "Ge 2.85 2.51 1.97", "Ge -2.85 2.50 -1.97", "Ge 2.03 -3.25 -2.01", "Ge 2.03 -3.25 2.01", "Ge -2.04 -3.25 2.01", "Ge -2.04 -3.25 -2.01", "Ge 4.37 -0.38 0.00", "Ge -4.38 -0.38 0.00"]}, "in_the_perfect_crystal": {"nearest_atoms": "4 Ge at 2.45 Å", "ang_off_its_site": 0.01, "host_atoms_that_moved_over_0.3_bonds": 0, "Lowdin_charge_e": 0.78, "moment_added_to_the_cell_muB": 2.0, "guest's_Hirshfeld_moment_muB": 3.06, "relaxation_volume_from_the_cell's_pressure_ang3": 1.4, "atoms": ["Cr 0.00 0.00 0.00", "Ge 1.16 -0.83 2.00", "Ge 1.16 -0.82 -2.00", "Ge 0.00 2.45 0.00", "Ge -2.31 -0.82 0.00", "Ge 0.01 -0.01 4.01", "Ge -1.16 3.28 2.00", "Ge -3.48 -0.01 2.00", "Ge 0.01 -0.01 -4.02", "Ge 2.32 3.28 0.00", "Ge -1.16 3.28 -2.01", "Ge -3.48 -0.01 -2.01", "Ge 3.48 -0.01 -2.02", "Ge 3.48 -0.01 2.01", "Ge -2.32 -3.28 0.00", "Ge 1.17 -3.28 2.01", "Ge 1.17 -3.28 -2.02"]}}, "notes_on_the_results": {"doubts": ["In r²SCAN the clean cell would itself take up charge at that Fermi level, so the neutral line isn't the true reference there.", "Our DFT code warned of gap_may_close in HSE06 and the dielectric-dependent r²SCAN hybrid.", "So whatever happens over about 5 Å from a core may owe more to the cell than to a lone dislocation."]}, "run_times": ["r²SCAN relaxation of the host alone in the dipole's cell, with a search for lower electronic states, in our DFT code (560 atoms): 370 s on 32 vCPUs (AMD EPYC).", "a search of a defect's sites and shapes, with the learned potential PET-OMat, 2 runs (560 to 576 atoms): 131 to 240 s each on 16 vCPUs (AMD EPYC, Intel Xeon).", "r²SCAN relaxation of the defect in the dipole's cell, with a search for lower electronic states, in our DFT code, 19 runs (560 atoms): 47 to 163 s each on one H100.", "relaxations with a learned potential, and not DFT, 8 runs (560 to 576 atoms): 4 to 14 s each on one shared H100.", "HSE06 single point of the defect in the dipole's cell, with a search for lower electronic states, in our DFT code, 2 runs (560 atoms): 170 to 194 s each on one H100.", "HSE06 single point of the host alone in the dipole's cell, with a search for lower electronic states, in our DFT code (560 atoms): 45 s on one H200.", "r²SCAN relaxation of carriers that the clean core traps, in the dipole's cell, with a search for lower electronic states, in our DFT code, 2 runs (560 atoms): 383 to 656 s each on 32 vCPUs (AMD EPYC).", "dielectric-dependent r²SCAN hybrid single point of the defect in the dipole's cell, with a search for lower electronic states, in our DFT code (560 atoms): 87 s on one H100.", "dielectric-dependent r²SCAN hybrid single point of the host alone in the dipole's cell, with a search for lower electronic states, in our DFT code (560 atoms): 55 s on one H200.", "r²SCAN relaxation of the host alone in the perfect supercell, with a search for lower electronic states, in our DFT code (576 atoms): 359 s on 32 vCPUs (AMD EPYC).", "r²SCAN relaxation of the defect in the perfect supercell, with a search for lower electronic states, in our DFT code, 8 runs (576 atoms): 48 to 122 s each on one H100.", "HSE06 single point of the defect in the perfect supercell, with a search for lower electronic states, in our DFT code, 3 runs (576 atoms): 69 to 145 s each on one H100.", "HSE06 single point of the host alone in the perfect supercell, with a search for lower electronic states, in our DFT code (576 atoms): 46 s on one H200.", "dielectric-dependent r²SCAN hybrid single point of the defect in the perfect supercell, with a search for lower electronic states, in our DFT code (576 atoms): 76 s on one H100.", "dielectric-dependent r²SCAN hybrid single point of the host alone in the perfect supercell, with a search for lower electronic states, in our DFT code (576 atoms): 62 s on one H200."]}